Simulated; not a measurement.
{"formula": "VFe6Al5", "space_group": "P2/m", "property": "band gap", "method": {"name": "HSE06, without phonons or spin–orbit coupling", "program": "dft", "known_error": "In our tests HSE06 closed several narrow gaps, of up to 0.3 eV, and an optical one of 0.75 eV. A zero can also be false where the real crystal has a lower symmetry."}, "notes": ["The remaining notes are on the crystal's structure and ground state.", "r²SCAN puts the magnetic metals Cr, Fe and Co too low in energy beside many of their compounds, so one that has been made can seem unstable, most of all where that element is among its competing phases.", "r²SCAN can give a metal moments that are too large, or that the real one lacks, and can choose the wrong order."], "caution": "Some of these results are doubtful; see the notes after them.", "values": {"band_gap_eV": 0.0}, "structure": {"cell": {"a": 4.068, "b": 5.836, "c": 6.385, "beta": 105.89}, "sites": [["V", "1a", 0, 0, 0], ["Fe", "2j", 0.5, 0.2453, 0], ["Fe", "4o", 0.1395, 0.2483, 0.3439], ["Al", "1b", 0, 0.5, 0], ["Al", "2m", 0.3648, 0, 0.6775], ["Al", "2n", 0.3633, 0.5, 0.6775]], "relaxed_in": "r²SCAN", "starting_structure": "a guess, made by putting other elements into a known structure and scaling its cell"}, "ground_state": {"method": "r²SCAN", "program": "dft", "energy_above_hull_meV_per_atom": 70, "band_gap_eV": 0.0, "magnetic_order": "antiferromagnetic"}, "notes_on_the_results": {"notes": ["The moments change markedly in HSE06: one on Fe is 2.15 μB, against 1.33 μB in r²SCAN.", "In a metal a hybrid usually overstates the moments of d electrons, so the larger moment needn't be the right one.", "The remaining notes are on the crystal's structure and ground state.", "The crystal's relaxation began in space group Cmmm with 12 atoms in the primitive cell, and didn't keep that symmetry.", "Against the structure on which the magnetic orders were first compared, the lowest one's relaxation strains the crystal by up to 2.4% and shifts atoms by up to 0.13 Å."]}, "run_times": {"this_property": ["HSE06 single point with band energies (24 atoms, 64 k-points, bands at 9 k-points, spin-polarised): 3.6 min on 16 vCPUs (AMD EPYC).", "HSE06 single point (24 atoms, 64 k-points, spin-polarised): 3.9 min on 16 vCPUs (AMD EPYC).", "Together these used 2.0 vCPU-hours."]}}